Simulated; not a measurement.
{"formula": "LiTi2O4", "space_group": "Fd-3m", "property": "sound speeds, the Debye temperature, and rough estimates of the thermal conductivity", "method": {"name": "Christoffel's equation for sound, starting from the crystal as relaxed in AM05", "program": "VASP 6.6.1", "run_in": "AM05", "by_quantity": ["Debye temperature, longitudinal speed of sound, transverse speed of sound: AM05, from the elastic constants"], "in_general": "The elastic constants, from strained cells in the ground state's own method, give the speeds and the Debye temperature. Cahill's model gives the conductivity of a glass, and Slack's formula a rough one for the crystal, with no scattering calculated and the anharmonicity guessed from Poisson's ratio. In our test on 51 measured crystals, with r²SCAN's elastic constants, Slack's was typically off by a factor of 2.6, either way. The ground state's own program gives the stresses. Our own scripts fit the elastic constants to them, and apply the published formulas."}, "values": {"longitudinal_sound_speed_of_a_polycrystal_in_km/s": 7.8, "shear_sound_speed_of_a_polycrystal_in_km/s": 4.3, "Debye_mean_of_the_sound_speeds_in_km/s": 4.77, "highest_sound_speed_in_any_direction_in_km/s": 8.17, "lowest_sound_speed_in_any_direction_in_km/s": 3.66, "acoustic_impedance_of_a_polycrystal_in_MRayl": 29.5, "Debye_temperature_from_the_elastic_constants_in_K": 650, "least_lattice_thermal_conductivity_at_300_K_by_Cahill's_model_in_W/(m_K)": 1.44, "lattice_thermal_conductivity_at_300_K_by_Slack's_formula_in_W/(m_K)": null}, "structure": {"origin_choice": 2, "cell": {"a": 8.363}, "sites": [["Li", "8a", 0.125, 0.125, 0.125], ["Ti", "16d", 0.5, 0.5, 0.5], ["O", "32e", 0.2626, 0.2626, 0.2626]], "relaxed_in": "AM05", "starting_structure": "a measured one from the Crystallography Open Database"}, "notes_on_the_results": {"notes": ["Sound, from the elastic constants by VASP's AM05: in a polycrystal 7.80 km/s lengthwise and 4.30 in shear, from a bulk modulus of 137 GPa, a shear modulus of 70.1 GPa and a density of 3.79 g/cm³. Its acoustic impedance is 29.5 MRayl.", "The three waves' speeds in km/s are 7.35, 4.79 and 4.79 along a. Over all directions they range from 3.66 to 8.17.", "Debye temperature: 650 K, from a mean speed of 4.77 km/s, which is over the single crystal's directions and weights the slowest waves most.", "Cahill's model gives 1.44 W/(m K) at 300 K for the conductivity that its lattice would have as a glass, which is roughly the least that it could have.", "In AM05 it is a metal, whose electrons carry and scatter heat, so Slack's estimate is left out."]}, "run_times": {"this_calculation": ["The learned potential PET-OMat, finite-difference Hessian to precondition DFT's relaxation, 2 runs (14 atoms): 9 to 10 s each on 4 vCPUs (AMD EPYC).", "VASP, AM05 relaxation in a fixed cell for the elastic constants, 2 runs (14 atoms, 10×10×10 k-mesh): 11 min (4 steps) and 18 min (3 steps) on 16 vCPUs.", "Together these used 7.9 vCPU-hours."]}}